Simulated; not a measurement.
{"formula": "Cs2SnIBr3", "space_group": "I4mm", "property": "relaxed structure and formation energy", "method": {"name": "r²SCAN+rVV10", "program": "dft"}, "notes": ["A learned potential took the relaxation's first steps, and DFT finished it. No distortion of lower symmetry was looked for, except any that an order of spins or orbitals brings, so the crystal may be unstable against one.", "The values with spin–orbit coupling rest on a further run, with no atom moved. All the others leave it out.", "The hull is built from a list of measured and predicted phases of these elements, in the same method. Most of those were relaxed by a learned potential and then loosely by DFT, which in a few left the potential's cell as it was.", "A label such as Cs1 counts that element's sites, in the structure's order.", "The formation energy is relative to bcc Cs, grey Sn, solid I₂ and solid Br₂.", "Our list of phases has no other structure of this formula, so none was compared.", "The gap of a halide in r²SCAN+rVV10 is typically 25 to 35% too narrow, by our tests.", "With spin–orbit coupling a gap in r²SCAN+rVV10 is usually too narrow, so it needn't be nearer the real one than the gap without."], "structure": {"cell": {"a": 5.752, "c": 18.494}, "sites": [["Cs", "2a", 0, 0, 0], ["Cs", "2a", 0, 0, 0.2721], ["Sn", "2a", 0, 0, 0.6259], ["I", "2a", 0, 0, 0.7999], ["Br", "2a", 0, 0, 0.4697], ["Br", "4b", 0, 0.5, 0.1304]], "relaxed_in": "r²SCAN+rVV10", "before_relaxation": {"source": "a calculated one from the Open Quantum Materials Database", "space_group": "I4mm", "cell": {"a": 5.851, "c": 18.837}, "sites": [["Cs", "2a", 0, 0, 0], ["Cs", "2a", 0, 0, 0.2752], ["Sn", "2a", 0, 0, 0.6279], ["I", "2a", 0, 0, 0.801], ["Br", "2a", 0, 0, 0.4728], ["Br", "4b", 0, 0.5, 0.132]]}}, "values": {"formation_energy_eV_per_atom": -1.479, "energy_above_hull_meV_per_atom": 12, "cohesive_energy_eV_per_atom": 3.04, "band_gap_eV": 1.24, "gap_is_direct": true, "least_direct_gap_eV": 1.24, "density_g_per_cm3": 4.08, "volume_Å3_per_atom": 43.7, "magnetic_order": "none", "formation_energy_with_spin_orbit_eV_per_atom": -1.47, "band_gap_with_spin_orbit_eV": 1.06, "least_direct_gap_with_spin_orbit_eV": 1.06, "dimensions_of_bonding": 3, "is_polar": true, "nearest_neighbours_Å": {"Sn–Br": 2.88, "Sn–I": 3.22, "Cs–Br": 3.65, "Cs–I": 3.7}, "neighbours": {"Cs1": "1 I at 3.70 Å and 8 Br (4 at 3.75 and 4 at 4.11 Å)", "Cs2": "5 Br (1 at 3.65 and 4 at 3.89 Å) and 4 I at 4.10 Å", "Sn": "5 Br (4 at 2.88 and 1 at 2.89 Å) and 1 I at 3.22 Å [SnBr₅I octahedron]", "I": "1 Sn at 3.22 Å and 5 Cs (1 at 3.70 and 4 at 4.10 Å)", "Br1": "1 Sn at 2.89 Å and 5 Cs (1 at 3.65 and 4 at 4.11 Å)", "Br2": "2 Sn at 2.88 Å (177° apart) and 4 Cs (2 at 3.75 and 2 at 3.89 Å)"}, "lowest_mixture_of_other_formulas": [{"formula": "Cs3Sn2I2Br5", "space_group": "I4/mmm", "share_of_atoms": 0.857, "formation_energy_eV_per_atom": -1.396, "structure_is_from": "Alexandria"}, {"formula": "CsBr", "space_group": "Pm-3m", "share_of_atoms": 0.143, "formation_energy_eV_per_atom": -2.06, "structure_is_from": "the Materials Project"}], "energy_above_that_mixture_meV_per_atom": 12}, "notes_on_the_results": {"notes": ["Through its 1 I and 5 Br, Sn shares corners with 4 Sn (Sn–Br–Sn 177°). That count leaves out Cs.", "The relaxed crystal is itself among the listed phases, one from OQMD.", "No moments survive from a start with parallel spins.", "The band gap is direct, at the zone-boundary point k = (0.5, 0.5, 0). Here k is in the reciprocal axes of the conventional cell."], "on_the_method": {"known_error": "On compounds with a large volume per atom in our tests, it missed measured formation enthalpies by 0.06 eV per atom and volumes by 1.7% on average. Its competing phases and elements may have used any of our builds. Put on one zero, their energies agreed within 0.13 meV per atom in nine of ten, but about one magnetic run in fifty ended in another state."}}, "run_times": {"relaxation_and_ground_state": ["The learned potential PET-MAD, first guess at the structure, which DFT may not use (7 atoms): 11 s on 4 vCPUs (Intel Xeon).", "r²SCAN+rVV10 single point, 2 runs (7 atoms, 32 k-points): 7 s and 13 s (spin-polarised) on 4 vCPUs.", "r²SCAN+rVV10 relaxation (7 atoms, 32 k-points, 8 steps): 25 s on 4 vCPUs (AMD EPYC).", "r²SCAN+rVV10 relaxation (7 atoms, 147 k-points, 6 steps): 11 s on 16 vCPUs (Intel Xeon).", "r²SCAN+rVV10 single point with band energies, 3 runs (7 atoms, 32 k-points): from 8 s (bands at 8 k-points) to 21 s (bands at 41 k-points) on 4 vCPUs (Intel Xeon), summing to 43 s.", "r²SCAN+rVV10+SOC single point with band energies, 2 runs (7 atoms, 32 k-points): 8 s (bands at 9 k-points) and 16 s (with a search for the band edges over many further k-points) on 16 vCPUs (AMD EPYC).", "Together these used 16 vCPU-minutes."]}}